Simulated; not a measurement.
{"formula": "Sr2GeO4", "space_group": "Fddd", "property": "orbital make-up of the electronic states", "method": {"name": "r²SCAN, with Löwdin's projections of the states", "program": "our DFT code", "known_error": "In our tests on 61 crystals, our DFT code and VASP agreed within 0.05 eV on a centre and 1 point on a share nine times in ten, but another choice of orbitals often changes a share by 10 to 60% of itself, and typically moves a centre by 0.1 eV, or by 0.3 for an early metal's d and 0.7 for a metal's p."}, "notes": ["Our DFT code projects the states on free atoms' orbitals, made orthogonal by Löwdin's method, and our own script averages over energy, so counts and shares are approximate.", "A shell's centre is the mean energy of the middle 80% of its filled states, over all its element's atoms, and its marks are the means around their 10% and 90% points. Its count includes its share of the bonds, so a formally empty shell has one too.", "What a shell has below the lowest energy that is counted, as in the 2s bands of N, O and F, is left out, so its count can be short.", "Energies are from the valence-band top, and states are counted down to −12 eV, or −17 for Ge 4s. A shell may have gaps between its marks, so its centre is a mean and needn't be a level. Weight in a distant band can pull a mark far out, and the centre too.", "The shares of the highest filled and the lowest empty state are means over any states that are degenerate with them. Those within 0.3 eV can differ, since a flatter band nearby can outweigh that state.", "The empty d shell of Sr is projected on for the shares, and not for the counts.", "The d shell of Sr is wide enough to take in part of the neighbours' states, so its weight in the filled states can be too high.", "The remaining notes are on the crystal's structure and ground state.", "The gap in r²SCAN is typically 20 to 30% too narrow, by our tests."], "caution": "Some of these results are doubtful; see the notes after them.", "values": {"filled_shells": {"Ge 4s": {"electrons_per_atom": 0.5, "centre_eV": -5.8, "lower_mark_eV": -7.6, "upper_mark_eV": -5.7}, "Ge 4p": {"electrons_per_atom": 1.0, "centre_eV": -3.02, "lower_mark_eV": -3.3, "upper_mark_eV": -2.5}, "O 2p": {"electrons_per_atom": 5.2, "centre_eV": -1.39, "lower_mark_eV": -3.7, "upper_mark_eV": -0.3}}, "shares_within_0.3_eV_of_the_valence_band_top_percent": {"O 2p": 95, "Sr 4d": 2, "the rest": 2}, "shares_within_0.3_eV_of_the_conduction_band_bottom_percent": {"O 2p": 8, "Ge 4s": 5, "Sr 4d": 3, "the rest": 84}, "shares_of_the_highest_filled_state_percent": {"O 2p": 98, "the rest": 2}, "shares_of_the_lowest_empty_state_percent": {"O 2p": 6, "Ge 4s": 4, "Sr 4d": 2, "the rest": 88}}, "structure": {"origin_choice": 2, "cell": {"a": 6.574, "b": 10.463, "c": 13.05}, "sites": [["Sr", "16f", 0.125, 0.439, 0.125], ["Ge", "8a", 0.125, 0.125, 0.125], ["O", "32h", 0.0327, 0.2689, 0.4441]], "relaxed_in": "r²SCAN", "starting_structure": "a calculated one from the Alexandria database"}, "ground_state": {"method": "r²SCAN", "program": "our DFT code", "energy_above_hull_meV_per_atom": 22, "magnetic_order": "none"}, "notes_on_the_results": {"notes": ["The rest of the states lies in shells that aren't named, such as most elements' outer s, or in no orbital, as between the atoms. At the conduction-band bottom it is so large that the named shells are a poor description. Most metals' empty p shells aren't projected on, so their neighbours' counts and shares take in part of that weight.", "The remaining notes are on the crystal's structure and ground state.", "The crystal lies 22 meV per atom above another structure of this formula, one from the Materials Project in space group Pna2_1."]}, "run_times": {"this_property": ["Our DFT code, r²SCAN single point with density of states, 2 runs (14 atoms, 5×5×5 k-mesh, 11×11×11 k-mesh for the density of states): 19 to 21 s each on 16 vCPUs (AMD EPYC).", "Of these, the runs added for the analysis of the shells (methods run: r²SCAN) used 5.1 vCPU-minutes.", "Of these, the runs added for the analysis of the band edges (methods run: r²SCAN) used 5.6 vCPU-minutes.", "A calculation may also rest on runs that weren't added for it."]}}